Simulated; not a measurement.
{"fragment": "C2H2", "formula": "C2H2", "covered_by": "O*, 12 in the cell, or 10.7 a nm²", "face": "Mo(110)", "about": "Part of a network of reactions for the thermal atomic layer deposition of Mo on itself. The slab was cut from the crystal at rev-vdW-DF2's lattice (a = 3.149 Å), and is 6.7 Å thick, with its lowest 50% of atoms held. In rev-vdW-DF2's tests of this slab with Cl, CO and an adatom, a finer k-mesh than the energies' moved an energy of adsorption by up to 0.03 eV (1.5%), a wider cell (where the site was the same) by 0.02 eV (0.8%), and more held layers by 0.02 eV (0.9%), where the percentages are of those energies' mean size. ", "method": "Plane-wave PAW DFT in our DFT code. rev-vdW-DF2 made the structures and vibrations, from starts that learned potentials proposed, and r²SCAN+rVV10, optB88-vdW and RPBE are single points on those structures. optB88-vdW is close kin to rev-vdW-DF2, so their agreement shows little. RPBE has no dispersion, so it binds large fragments too weakly, to the slab and to each other. A star marks what is adsorbed. Energies are electronic, with no zero-point energy unless they say so. PET-MAD ran with D3 dispersion. The slab is Mo64, with its lowest 32 atoms held, in a cell of 1.12 nm² by 22.5 Å, with a dipole correction. Its k-mesh is 2×2 shifted for structures and 3×3 for energies, which are extrapolated from a Gaussian smearing of 0.2 eV. Each energy had a search for lower electronic states. rev-vdW-DF2's also tested for a magnet, and the other methods have spin only where it found one. In a bond or a structure the slab's atoms are marked (s) and the layer's (l), and z is from the slab's highest atom under the layer alone. Atoms count as bonded within 1.22 times the sum of their covalent radii plus 0.1 Å, and hollows of different stacking aren't told apart. Wavenumbers are with the slab held still, so by the reduced mass the stretch of a bond to one of its atoms is too low, by up to about half where that atom is much the lighter. The layer is held still too, so the stretch of a heavy atom's bond to one of its light atoms can be several times too low. The layer's copies are spectators, and whatever the equation names is added to them. Every structure has that same count, which stay whole on the slab but are arranged anew, and its energy is taken against the layer alone, as its own search arranged it, which needn't be the lowest way. What is added can squeeze the spectators into the rest of a small cell, which can cost more than on a wide face at this coverage. Only a metal atom that is added, bare or in a complex, may bond to spectators, and not if one of its ligands is their like. Any other bond to one counts as another species, and so as another step. Whether such a layer would form, or last at a process's temperature, isn't tested here.", "the_layer_alone_in_rev-vdW-DF2": {"copies_by_their_bonds": {"O to 3 Mo": 11, "O to 4 Mo": 1}}, "known_errors": ["Against 9 binding energies of H, O and small molecules on Ru, Rh and Ir, derived from measurements, the mean absolute error was 0.33 eV (29% of the mean size) in rev-vdW-DF2, 0.49 (43%) in r²SCAN+rVV10, 0.33 (29%) in optB88-vdW and 0.29 (25%) in RPBE. In rev-vdW-DF2, all of them were too strong. RPBE's error is mostly that of NH₃ and two alkanes, which it binds too weakly or not at all. In rev-vdW-DF2, 7 differences between them of over 0.2 eV (0.61 on average) were 25% off, and 100% had the right sign. So rev-vdW-DF2 missed our pass mark (0.2 eV and 25%, with differences under 50% off and 85% right in sign). Trends between faces are barely tested. No measured case had a halogen, a precursor or a large ligand, or was on Mo or a compound.", "That check is of clean faces. Among spectators only two values were checked, water's binding among O on Ru and CO's barrier to burning among O on Rh (with 0.44 of a layer, against the measured 0.5), and the mean absolute error was 0.18 eV (20% of the mean size) in rev-vdW-DF2, 0.33 (37%) in r²SCAN+rVV10, 0.18 (21%) in optB88-vdW and 0.27 (30%) in RPBE. These are too few for a pass.", "A lower arrangement may exist. A fragment that is no step's reactant has seldom had such a start.", "Of 161 random states and tops on covered faces, a search twice as long from another seed found one lower by over 0.1 eV for 29 (18%), by 1.12 eV at most, and only a higher one for 25. It found one for 1 of the 2 that had none.", "In 14 random cases with no spin in the narrower cells, VASP's r²SCAN+rVV10 gave the saddles' heights over their two ends within 0.008 eV of this program's on average (1.0% of their mean size), and 0.04 eV at worst."], "search": "The learned potential PET-MAD relaxed 56 starts, and then 48 changes to the lowest. Another learned potential relaxed the lowest again. DFT relaxed 5 of the proposed structures.", "reaction": "C2H2(g) → C2H2*", "its_energy_eV": {"covered": {"rev-vdW-DF2": -3.47, "r²SCAN+rVV10": -3.73, "optB88-vdW": -3.27, "RPBE": -2.64, "range": "1.09 eV, 33% of their mean size (0.46 eV without RPBE)", "signs": "agree"}, "clean": {"rev-vdW-DF2": -4.13, "r²SCAN+rVV10": -4.46, "optB88-vdW": -3.98, "RPBE": -3.41}}, "rise_from_the_clean_face_eV": {"rev-vdW-DF2": 0.66, "r²SCAN+rVV10": 0.73, "optB88-vdW": 0.71, "RPBE": 0.77, "range": "0.11 eV, 15% of their mean size (0.07 eV without RPBE)", "signs": "agree"}, "in_rev-vdW-DF2": {"bonded": "C to 3 Mo (×2)", "bonded_on_the_clean_face": "C to 3 Mo (×2)", "bonds_to_the_slab_Å": {"C1–Mo(s)": [2.17, 2.29, 2.29], "C3–Mo(s)": [2.15, 2.35, 2.35]}, "own_bonds_Å": {"C1–H2": 1.1, "C1–C3": 1.4, "C3–H4": 1.1}, "bader_charge_e": -0.9, "bader_charges_e": {"C1": -0.55, "H2": 0.11, "C3": -0.55, "H4": 0.09}, "work_function_eV": {"the_layer_alone": 5.94, "with_it": 5.84}, "wavenumbers_cm-1": "301 335 336 441 543 741 884 970 1147 1226 2982 2999", "to_the_nearest_spectators_Å": ["C1–O(l) 2.81", "C1–O(l) 2.81", "C3–O(l) 2.91"], "structure_Å": "C1 0.00 0.00 1.47; H2 -0.43 0.31 2.44; C3 1.15 -0.81 1.45; H4 1.59 -1.13 2.41; Mo(s) 1.40 0.94 -0.08; Mo(s) -0.42 -1.63 -0.08; Mo(s) -1.29 0.91 -0.01; Mo(s) 2.24 -1.58 -0.23; O(l) -0.99 2.60 1.10; O(l) -2.78 0.07 1.10; O(l) 3.50 -2.47 1.06"}, "run_times": ["a search for a fragment's layers with the learned potential PET-MAD (89 atoms): 1,288 s on 16 vCPUs (AMD EPYC).", "anneals by molecular dynamics, and relaxations with a learned potential, and not DFT (76 atoms): 125 s on one shared H100.", "relaxations with a learned potential, and not DFT, 2 runs (76 to 80 atoms): 1 to 2 s each on one shared H100.", "rev-vdW-DF2 relaxation of a slab in our DFT code, 10 runs (76 to 80 atoms): 40 to 201 s each on 16 vCPUs (AMD EPYC, Intel Xeon).", "rev-vdW-DF2 single point on a slab in our DFT code, with a search for lower electronic states, 3 runs (76 to 80 atoms): 17 to 541 s each on 16 vCPUs (AMD EPYC, Intel Xeon).", "a search for a fragment's poses with the learned potential PET-MAD (68 atoms): 90 s on 16 vCPUs (AMD EPYC).", "a search for a fragment's poses among spectators with the learned potential PET-MAD (80 atoms): 323 s on 16 vCPUs (Intel Xeon).", "r²SCAN+rVV10 single point on a slab in our DFT code, with a search for lower electronic states, 2 runs (76 to 80 atoms): 117 to 354 s each on 16 vCPUs (AMD EPYC, Intel Xeon).", "optB88-vdW single point on a slab in our DFT code, with a search for lower electronic states, 2 runs (76 to 80 atoms): 35 to 64 s each on 16 vCPUs (AMD EPYC).", "RPBE single point on a slab in our DFT code, with a search for lower electronic states, 2 runs (76 to 80 atoms): 31 to 174 s each on 16 vCPUs (AMD EPYC, Intel Xeon).", "rev-vdW-DF2 force constants of an adsorbate by finite differences in our DFT code (80 atoms): 509 s on 16 vCPUs (Intel Xeon)."]}